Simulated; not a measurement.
{"title": "HF replacing CH₃ on (*O)₃Si(CH₃), on amorphous SiO₂ with 4.1 Si–CH₃ per nm², at site 3", "sort": "exchange of an end group", "process": "chemical etching, by neutral molecules or atoms in a vacuum, with no ions, light or solvent", "equation": "(*O)₃Si(CH₃) + HF(g) → (*O)₃SiF + CH₄(g)", "notation": "A star marks an atom that is bound to the rest of the solid, a dot a dangling bond, and (g) one molecule or atom in the gas.", "surface": "amorphous SiO₂ with 4.1 Si–CH₃ per nm². The values are those of this slab's site 3 alone, and a glass's other sites can differ widely, even with the same formula.", "molecules": ["HF, hydrogen fluoride"], "series": [{"series": "A molecule breaks one of a surface atom's bonds (the proton's relay: none; the surface: amorphous SiO₂ with 4.1 Si–CH₃ per nm²; the site: 3; the bond: to CH₃; the atom's end groups: (CH₃); the atom's bonds to the solid: 3)", "what_changes": "the etchant", "here": "HF"}, {"series": "A molecule breaks one of a surface atom's bonds (the etchant: HF; the surface: amorphous SiO₂ with 4.1 Si–CH₃ per nm²; the site: 3; the bond: to CH₃; the atom's end groups: (CH₃); the atom's bonds to the solid: 3)", "what_changes": "the proton's relay", "here": "none"}, {"series": "A molecule breaks one of a surface atom's bonds (the etchant: HF; the proton's relay: none; the atom's end groups: (CH₃); the atom's bonds to the solid: 3; the kind of bond: an end group's)", "what_changes": "the surface and its site", "here": "amorphous SiO₂ with 4.1 Si–CH₃ per nm²; site 3; (*O)₃Si(CH₃); bond to CH₃"}], "method": {"slab": "The slab was cut from a glass that the learned potential PET-MAD-S 1.6 quenched from the melt, and that r²SCAN+rVV10 relaxed to zero stress. Its lower part is held, and the cut bonds there are capped with H or OH. That potential chose which silanols to condense, and annealed the top, and r²SCAN+rVV10 then chose among several forms. CH₃ took the place of every silanol's OH, and one Si bears two. For this record DFT relaxed all but the 34 held atoms of the slab's 113 (Si₂₉C₆H₂₄O₅₄), in a periodic cell of 12.05 by 12.04 Å at 91° (1.45 nm²) that is 25 Å high. The cell's sides and the held atoms' places were set beforehand, with our DFT code, another plane-wave PAW code.", "dft": "Plane-wave PAW DFT in VASP 6.6.1, with a cutoff of 500 eV, the Γ point alone, Gaussian smearing of 0.01 eV and a dipole correction. Each gas is one molecule in a box, at the same cutoff. The PAW datasets are VASP's C_GW_new, F_GW_new, H_GW, O_GW_new and Si, whose projectors are applied in real space on slabs. Structures were converged on r²SCAN+rVV10's own forces, to 0.03 eV/Å unless a doubt says otherwise, by our optimiser, in which a learned potential only chooses the next point. Each energy is then a single point from a fresh start, with its total moment held at a whole number. Where a closed shell on a slab had orbitals that polarise easily, or a narrow gap, a start with opposed moments was tried too, and a triplet if that won, if the gap was narrow or, in r²SCAN+rVV10, if one atom had filled and empty levels close together. A molecule with a small gap was tried at other total moments. Other methods began from r²SCAN+rVV10's moments, and on a slab kept an open shell's total. The lowest state is given, and that search can miss a lower one. The values in HSE06-D3(BJ), rev-vdW-DF2 and RPBE are such single points on r²SCAN+rVV10's structures, and not those methods' own minima or saddles. RPBE has no dispersion term, so can put a state that dispersion binds, as it does a large adsorbed molecule, far too high. Short launches in RPBE start each run, seed its spins, and print the charges of r²SCAN+rVV10's orbitals, which they then hold still. Their energies and forces, of which VASP can warn, aren't used. HSE06's exact exchange is on VASP's coarser grid (PRECFOCK = Fast), which by an estimate puts about 1% of such cases off by 0.02 to 0.05 eV, or over 10% of a small value.", "search": "Paths were searched with the potential PET-MAD (PET-MAD-S 1.6, learned from r²SCAN without spin), with D3(BJ) added. From 1 choice of reacting atoms it relaxed 105 poses with the bonds half made, tried to climb from 11 of them to saddles, and drove the bonds from 10 other starts, and found 16 paths, repeats included. 4 of the lowest paths were then tried in DFT. The record gives one that runs downhill from the gas if there is one, and otherwise the lowest, preferring those without side reactions. Each saddle has a negative curvature in DFT, and was followed down on both sides. A lower path, or another reaction altogether, may exist. Any barrier between the gas and the path's start wasn't searched for in DFT. Beside those counts, a second search from 24 new starts, with another learned potential, offered DFT one further path. The path that is given came from it. The lowest product was also sought by a second search, from new starts.", "clusters": "A value “on a cluster” is the slab's in HSE06-D3(BJ), plus the named method's less HSE06-D3(BJ)'s on CH7FO3Si, which is cut from each structure around the reacting atoms, with H on its 3 cut bonds. A gas is its own cluster. Those runs are PySCF's, all-electron and scalar-relativistic (X2C), with density fitting and no counterpoise correction. The functionals are in x2c-TZVPPall with added diffuse functions, and the VV10 and rVV10 terms are evaluated on densities that were converged without them. CCSD(T) is on restricted Hartree–Fock orbitals in x2c-TZVPPall, with a frozen core, and without the empty natural orbitals that MP2 and HSE06 hardly fill. MP2 adds those orbitals and the step to x2c-QZVPPall with diffuse functions, without extrapolating. Whatever the cluster leaves out, such as most of a molecule's binding by dispersion, stays the hybrid's. As a test of the cut, the change from r²SCAN+rVV10 to HSE06-D3(BJ) in the barrier differs by 0.01 eV between cluster and slab, or 1% of that value. In six steps of deposition, ωB97M-V's values on a cluster lay a mean 0.07 eV (6%) from its values on the whole slab in our DFT code, mostly binding more, and 0.19 eV (25%) for one adsorption.", "zero_point_terms": "They are harmonic, from the vibrations of 10 atoms at and around the reacting bonds, with all the others held. DFT's are from central differences of 0.03 Å, which soften the turning of an X–H, so that a free H₂'s or HF's reads up to about 200i cm⁻¹. "}, "known_errors": ["Where 17 saddles from the same search were set against experiments, mostly for small molecules on silicon and metals, r²SCAN+rVV10's energy from the gas was off by 0.38 eV on average (70% of their mean size), and too low in 16. Against seven measured activation energies of eliminations from silanes, halodisilanes and germanes in the gas, r²SCAN+rVV10 with zero-point terms was off by 0.18 eV on average (8%), and missed our mark on the changes between like reactions (0.28 eV off, or about 100% of their mean size). On those molecules ωB97M-V (7%) and CCSD(T) (5%) met our marks. The highest step of one atom's removal didn't predict the measured activation energies of eight whole etches of Si and SiO₂, and missed our mark. Three of those, all by halogens or their atoms, had a stage for which no path to a stable product was found, and the other five were off by 0.8 eV on average (about 80%). These checks, and any counts of repeated searches, are from calculations in our DFT code, another code. The quickest 26 of 28 steps that were searched afresh in both codes had the same sort of outcome, though in one a search found only a part of the path. Their r²SCAN+rVV10 barriers and other energies differed by a mean 0.018 eV (under 2%), and by at most 0.05 eV but for two reaction energies (0.13 and 0.28 eV), whose searches probably found different products. The other 2 weren't compared.", "In a random 44 steps with a whole barrier, a harder search from another seed moved that by a mean 0.04 eV (3%), and lowered no highest saddle by over 0.05 eV, but in two it found only a barrier 0.3 or 0.5 eV (5 or 48%) higher. Of eight with a partial or stray path, it lowered one by 1.05 eV (75% of those barriers' mean). Of 11 with no barrier, it gave a saddle in one. ", "Energies are electronic ones, extrapolated to no smearing, with no zero-point, thermal or entropy terms and no spin–orbit coupling. They hold for this slab and coverage, and the slab's size wasn't varied for this case."], "doubts": ["This is one patch of 1.5 nm² of one glass, whose sites differ from each other and from other patches'. It has strained small rings, and hollows about 5 Å deep. Its CH₃ are crowded, so taking one off can also release strain."], "reacting_bonds": {"mechanism_searched": "The reacting Si atom gains F, and the C atom from which it parts gains H.", "site_and_mechanism": "directly", "bonds_to_form": ["Si74–F114", "C94–H115"], "bonds_to_break": ["F114–H115", "Si74–C94"]}, "outcome": "One saddle was found on the path.", "values": [{"quantity": "barrier", "definition": "The energy of the saddle less that of the path's start.", "eV": {"r²SCAN+rVV10": 1.97, "CCSD(T) on a cluster": 2.26, "HSE06-D3(BJ)": 2.11, "rev-vdW-DF2": 1.96, "RPBE": 2.08, "ωB97M-V on a cluster": 2.14}, "agreement": "The slab's 3 methods with dispersion span 0.15 eV, or 8% of r²SCAN+rVV10's value.", "zero_point_term_to_add_eV": {"r²SCAN+rVV10": -0.08}}, {"quantity": "saddle's energy from the gas", "definition": "The energy of the saddle less that of the reactants apart. It's negative where the saddle lies below the gas's level.", "eV": {"r²SCAN+rVV10": 1.54, "CCSD(T) on a cluster": 1.89, "HSE06-D3(BJ)": 1.71, "rev-vdW-DF2": 1.54, "RPBE": 1.86, "ωB97M-V on a cluster": 1.75}, "agreement": "The slab's 3 methods with dispersion agree on the sign, and span 0.17 eV, or 11% of r²SCAN+rVV10's value. RPBE, without dispersion, has the same sign as r²SCAN+rVV10.", "zero_point_term_to_add_eV": {"r²SCAN+rVV10": -0.02}}, {"quantity": "reverse barrier", "definition": "The energy of the saddle less that of the path's end.", "eV": {"r²SCAN+rVV10": 3.36, "CCSD(T) on a cluster": 3.68, "HSE06-D3(BJ)": 3.38, "rev-vdW-DF2": 3.2, "RPBE": 3.46, "ωB97M-V on a cluster": 3.48}, "agreement": "The slab's 3 methods with dispersion span 0.18 eV, or 5% of r²SCAN+rVV10's value.", "zero_point_term_to_add_eV": {"r²SCAN+rVV10": -0.09}}, {"quantity": "adsorption energy", "definition": "The energy of the path's start less that of the reactants apart. It's negative where the gas binds, before it reacts. Only places near the reacting sites were searched.", "eV": {"r²SCAN+rVV10": -0.44, "CCSD(T) on a cluster": -0.37, "HSE06-D3(BJ)": -0.41, "rev-vdW-DF2": -0.42, "RPBE": -0.22, "ωB97M-V on a cluster": -0.39}, "agreement": "The slab's 3 methods with dispersion agree on the sign, and span 0.03 eV, or 7% of r²SCAN+rVV10's value. RPBE, without dispersion, has the same sign as r²SCAN+rVV10.", "zero_point_term_to_add_eV": {"r²SCAN+rVV10": 0.07}}, {"quantity": "reaction energy", "definition": "The energy of the products apart less that of the reactants apart. It's negative where the step releases energy. The surface after was relaxed from this path's end, and may not be in its lowest form.", "eV": {"r²SCAN+rVV10": -1.71, "CCSD(T) on a cluster": -1.67, "HSE06-D3(BJ)": -1.55, "rev-vdW-DF2": -1.55, "RPBE": -1.69, "ωB97M-V on a cluster": -1.61}, "agreement": "The slab's 3 methods with dispersion agree on the sign, and span 0.16 eV, or 9% of r²SCAN+rVV10's value. RPBE, without dispersion, has the same sign as r²SCAN+rVV10.", "zero_point_term_to_add_eV": {"r²SCAN+rVV10": 0.04}}, {"quantity": "reaction energy before anything leaves", "definition": "The energy of the path's end less that of the reactants apart.", "eV": {"r²SCAN+rVV10": -1.82, "CCSD(T) on a cluster": -1.79, "HSE06-D3(BJ)": -1.67, "rev-vdW-DF2": -1.66, "RPBE": -1.6, "ωB97M-V on a cluster": -1.73}, "agreement": "The slab's 3 methods with dispersion agree on the sign, and span 0.16 eV, or 9% of r²SCAN+rVV10's value. RPBE, without dispersion, has the same sign as r²SCAN+rVV10.", "zero_point_term_to_add_eV": {"r²SCAN+rVV10": 0.07}}, {"quantity": "desorption energy of what leaves", "definition": "The energy of the products apart less that of the path's end. It includes the surface's relaxation afterwards, and no barrier to it was searched for.", "eV": {"r²SCAN+rVV10": 0.12, "CCSD(T) on a cluster": 0.12, "HSE06-D3(BJ)": 0.12, "rev-vdW-DF2": 0.11, "RPBE": -0.09, "ωB97M-V on a cluster": 0.12}, "agreement": "The slab's 3 methods with dispersion agree on the sign, and span 0.01 eV, or 8% of r²SCAN+rVV10's value. RPBE, without dispersion, has the opposite sign to r²SCAN+rVV10.", "zero_point_term_to_add_eV": {"r²SCAN+rVV10": -0.03}}], "rate_constants": {"about": "log₁₀ of rates in s⁻¹ over one saddle at one site, by harmonic transition-state theory. Each takes its method's energies, and r²SCAN+rVV10's quantum vibrations of the atoms that the zero-point terms cover, with those under 50 cm⁻¹ raised to that. The spread is that of the methods with dispersion. It isn't the whole error, since tunnelling, other paths, anharmonic motion and the other atoms' entropy are left out. None is given where a barrier is too low for the theory, or from a molecule that the method binds by under 3kT. They haven't been checked against measurements, and aren't rates of growth or etching.", "tables": [{"of": "From the gas over the saddle. It's for a free site and an ideal gas at 1 Torr, and holds while adsorbed molecules mostly desorb again. None is given where they would mostly fill the site.", "rates": [{"celsius": 25, "log10_per_second": {"r²SCAN+rVV10": -22.8, "CCSD(T) on a cluster": -28.8, "HSE06-D3(BJ)": -25.7, "rev-vdW-DF2": -22.9, "RPBE": -28.3, "ωB97M-V on a cluster": -26.4}, "spread_in_decades": 6.0}, {"celsius": 250, "log10_per_second": {"r²SCAN+rVV10": -12.0, "CCSD(T) on a cluster": -15.4, "HSE06-D3(BJ)": -13.6, "rev-vdW-DF2": -12.1, "RPBE": -15.1, "ωB97M-V on a cluster": -14.0}, "spread_in_decades": 3.4}, {"celsius": 600, "log10_per_second": {"r²SCAN+rVV10": -6.2, "CCSD(T) on a cluster": -8.2, "HSE06-D3(BJ)": -7.2, "rev-vdW-DF2": -6.2, "RPBE": -8.0, "ωB97M-V on a cluster": -7.4}, "spread_in_decades": 2.0}]}, {"of": "From the path's start over the saddle. The molecule can desorb instead, so this doesn't rank gases by how readily they react.", "rates": [{"celsius": 25, "log10_per_second": {"r²SCAN+rVV10": -20.2, "CCSD(T) on a cluster": -25.1, "HSE06-D3(BJ)": -22.6, "rev-vdW-DF2": -20.0, "RPBE": -22.1, "ωB97M-V on a cluster": -23.0}, "spread_in_decades": 5.1}, {"celsius": 250, "log10_per_second": {"r²SCAN+rVV10": -6.6, "CCSD(T) on a cluster": -9.4, "HSE06-D3(BJ)": -8.0, "rev-vdW-DF2": -6.5, "RPBE": -7.7, "ωB97M-V on a cluster": -8.2}, "spread_in_decades": 2.9}, {"celsius": 600, "log10_per_second": {"r²SCAN+rVV10": 0.6, "CCSD(T) on a cluster": -1.0, "HSE06-D3(BJ)": -0.2, "rev-vdW-DF2": 0.7, "RPBE": null, "ωB97M-V on a cluster": -0.4}, "spread_in_decades": 1.7}]}, {"of": "Backwards from the path's end over the saddle. The molecule can desorb instead, so this doesn't rank gases by how readily they react.", "rates": [{"celsius": 25, "log10_per_second": {"r²SCAN+rVV10": -44.6, "CCSD(T) on a cluster": -49.9, "HSE06-D3(BJ)": -44.9, "rev-vdW-DF2": null, "RPBE": null, "ωB97M-V on a cluster": -46.6}}]}]}, "notes": ["A separate search over sites and conformers found no product of this equation alone that lies more than 0.05 eV below this path's."], "states": {"about": "All of these are r²SCAN+rVV10's, unless a key names another method. An atom's number is its place in the cell, and a bonded neighbour is any atom within about 1.3 times the sum of the covalent radii, which at a saddle can be a mere contact. Energies count from the surface before the step, with any arriving gas far away. An imaginary wavenumber is from DFT's curvature along a direction that the optimiser's model gave, so its size is roughly a lower limit. Stiff vibrations are the harmonic ones above 1300 cm⁻¹, of the atoms around the reacting bonds alone. A slab's gap and edges are those of the whole thin slab at its k-points, surface states and underside included, so they aren't the material's own. Where a molecule has no bound empty level, its LUMO is a state of its box. The dipole is the whole cell's, and is positive where its positive end is on top. Bader's charges are from VASP's smooth valence density, in basins that critic2 found, and in tests lay up to 0.23 e from those of our DFT code (about 6% of Si's, and 10% of H's). ", "in_order": [{"state": "the surface before the step", "is": "a minimum", "lengths_Å": {"Si74–C94": 1.84}, "stiff_vibrations_per_cm": [1444, 1447, 3038, 3106, 3180], "bonded_neighbours_Å": {"Si74": "O77 1.61, O78 1.64, O63 1.66, C94 1.84", "C94": "H95 1.09, H96 1.09, H97 1.09, Si74 1.84"}, "bader_charges_e": {"Si74": 3.13, "C94": -0.75}, "gap_eV": {"r²SCAN+rVV10": 6.14, "HSE06-D3(BJ)": 6.96}, "band_edges_from_the_vacuum_eV": {"r²SCAN+rVV10": {"highest_filled": -7.25, "lowest_empty": -1.11}, "HSE06-D3(BJ)": {"highest_filled": -7.94, "lowest_empty": -0.98}}, "dipole_e_Å": 0.11}, {"state": "the arriving gas", "is": "a molecule of HF", "lengths_Å": {"F114–H115": 0.92}, "stiff_vibrations_per_cm": [4055], "bonded_neighbours_Å": {"F114": "H115 0.92", "H115": "F114 0.92"}, "bader_charges_e": {"F114": -0.77, "H115": 0.77}, "homo_lumo_gap_eV": {"r²SCAN+rVV10": 9.72, "HSE06-D3(BJ)": 10.73}}, {"state": "the path's start", "is": "a minimum", "energy_eV": -0.44, "lengths_Å": {"Si74–F114": 3.58, "C94–H115": 3.07, "F114–H115": 0.94, "Si74–C94": 1.83}, "stiff_vibrations_per_cm": [1445, 1446, 3034, 3102, 3182, 3608], "bonded_neighbours_Å": {"Si74": "O77 1.63, O78 1.64, O63 1.66, C94 1.83", "C94": "H95 1.09, H96 1.09, H97 1.09, Si74 1.83", "F114": "H115 0.94", "H115": "F114 0.94"}, "bader_charges_e": {"Si74": 3.12, "C94": -0.71, "F114": -0.82, "H115": 0.78, "sum over the atoms from the gas": -0.04}, "gap_eV": {"r²SCAN+rVV10": 6.14, "HSE06-D3(BJ)": 6.99}, "dipole_e_Å": -0.03}, {"state": "the saddle", "is": "a saddle", "energy_eV": 1.54, "lengths_Å": {"Si74–F114": 1.92, "C94–H115": 1.36, "F114–H115": 1.16, "Si74–C94": 2.11}, "angles_deg": {"H115–F114–Si74": 68, "C94–Si74–F114": 75, "F114–H115–C94": 157, "Si74–C94–H115": 59}, "imaginary_wavenumber_per_cm": 850, "stiff_vibrations_per_cm": [1399, 1429, 1759, 2971, 3118, 3209], "bonded_neighbours_Å": {"Si74": "O77 1.60, O63 1.66, O78 1.67, H115 1.84, F114 1.92, C94 2.11", "C94": "H95 1.08, H97 1.09, H96 1.11, H115 1.36, Si74 2.11", "F114": "H115 1.16, Si74 1.92", "H115": "F114 1.16, C94 1.36, Si74 1.84"}, "bader_charges_e": {"Si74": 3.17, "C94": -0.67, "F114": -0.79, "H115": 0.53}, "gap_eV": {"r²SCAN+rVV10": 6.16, "HSE06-D3(BJ)": 6.91}, "dipole_e_Å": 0.3}, {"state": "the path's end", "is": "a minimum", "energy_eV": -1.82, "lengths_Å": {"Si74–F114": 1.58, "C94–H115": 1.09, "F114–H115": 3.07, "Si74–C94": 3.83}, "bonded_neighbours_Å": {"Si74": "F114 1.58, O77 1.60, O78 1.62, O63 1.64", "C94": "H95 1.09, H96 1.09, H115 1.09, H97 1.09", "F114": "Si74 1.58", "H115": "C94 1.09"}, "bader_charges_e": {"Si74": 3.25, "C94": 0.02, "F114": -0.84, "H115": 0.02}, "gap_eV": {"r²SCAN+rVV10": 6.0, "HSE06-D3(BJ)": 6.85}, "dipole_e_Å": -0.12}, {"state": "the surface after the step", "is": "a minimum", "lengths_Å": {"Si74–F114": 1.58}, "bonded_neighbours_Å": {"Si74": "F114 1.58, O77 1.60, O78 1.62, O63 1.64", "F114": "Si74 1.58"}, "bader_charges_e": {"Si74": 3.25, "F114": -0.84}, "gap_eV": {"r²SCAN+rVV10": 6.0, "HSE06-D3(BJ)": 6.85}, "band_edges_from_the_vacuum_eV": {"r²SCAN+rVV10": {"highest_filled": -7.38, "lowest_empty": -1.38}, "HSE06-D3(BJ)": {"highest_filled": -8.07, "lowest_empty": -1.22}}, "dipole_e_Å": -0.12}, {"state": "the leaving gas", "is": "a molecule of CH₄", "lengths_Å": {"C94–H115": 1.09}, "bonded_neighbours_Å": {"C94": "H95 1.09, H115 1.09, H96 1.09, H97 1.09", "H115": "C94 1.09"}, "bader_charges_e": {"C94": 0.23, "H115": -0.06}, "homo_lumo_gap_eV": {"r²SCAN+rVV10": 9.7, "HSE06-D3(BJ)": 10.16}}]}, "structures": {"about": "Positions in Å of the reacting groups and the atoms that hold them, with the vacuum along +z. The minima and saddles are r²SCAN+rVV10's. The slab is periodic in its plane, so two bonded atoms may be printed a cell apart.", "the path's start": "O63 7.04 2.72 13.53; Si74 7.35 1.82 14.89; O77 6.18 0.68 14.93; O78 8.73 0.94 14.84; C94 7.11 2.75 16.45; H95 7.78 3.58 16.63; H96 6.08 3.13 16.48; H97 7.21 2.04 17.27; F114 3.86 1.75 15.70; H115 4.62 1.28 15.41", "the saddle": "O63 7.06 2.67 13.50; Si74 7.26 1.84 14.92; O77 6.16 0.68 15.06; O78 8.66 0.95 14.68; C94 7.87 2.10 16.92; H95 8.92 2.35 16.86; H96 7.46 2.67 17.77; H97 7.73 1.05 17.19; F114 6.08 3.17 15.62; H115 6.87 2.85 16.40", "the path's end": "O63 7.05 2.70 13.49; Si74 7.38 1.80 14.82; O77 6.23 0.70 15.00; O78 8.78 0.98 14.83; C94 8.28 0.25 18.20; H95 8.81 1.13 17.85; H96 8.23 0.26 19.29; H97 8.82 -0.65 17.88; F114 7.30 2.77 16.06; H115 7.28 0.24 17.79"}, "run_times": ["search for the step's paths with the learned potential PET-MAD and D3(BJ) (115 atoms): 1,890 s on 16 vCPUs (AMD EPYC).", "starts for a second search with the learned potential PET-MAD and D3(BJ) (115 atoms): 424 s on 8 vCPUs (AMD EPYC).", "searches for saddles and their ends with a learned potential, and not DFT (115 atoms): 30 s on one shared H100.", "single points on a second search's paths with the learned potential PET-MAD and D3(BJ) (115 atoms): 91 s on 4 vCPUs (AMD EPYC).", "search for the lowest product with the learned potential PET-MAD and D3(BJ) (115 atoms): 406 s on 16 vCPUs (AMD EPYC).", "first guesses at the step's saddles with the learned potential PET-MAD and D3(BJ) (115 atoms): 493 s on 16 vCPUs (AMD EPYC).", "relaxations with a learned potential, and not DFT (110 atoms): 25 s on one shared H100.", "checks of the proposed structures with the learned potential PET-MAD and D3(BJ) (115 atoms): 43 s on 8 vCPUs (Intel Xeon).", "single points of a molecule or a capped cluster in HSE06-D3(BJ), ωB97M-V, r²SCAN+rVV10, in a triple-zeta basis, in PySCF, 7 runs (2 to 13 atoms): 10 to 122 s each on 8 vCPUs (AMD EPYC).", "CCSD(T) of a molecule or a capped cluster in a triple-zeta basis, with MP2 in a quadruple-zeta one, in PySCF, 7 runs (2 to 13 atoms): 10 to 198 s each on 8 vCPUs (AMD EPYC)."]}